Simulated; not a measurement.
{"formula": "Ca3PtO6", "space_group": "R-3", "property": "lattice thermal conductivity", "of": {"temperature_K": 600}, "method": {"name": "the phonons' Boltzmann equation with three-phonon, four-phonon and isotope scattering but none by electrons or spins, and wave-like tunnelling between branches, on forces from r²SCAN", "program": "The DFT code, phono3py 4.13 and FourPhonon 1.3, with our own scripts for the force constants", "known_error": "In our test on six metals, against the lattice's part in published calculations that have the electrons' scattering, three came within 15% and three were about 2 to 4 times too high, and four carbides and nitrides that we checked for their high values were 4 to 9 times too high."}, "notes": ["The crystal is taken as perfectly ordered, and any mixing of its elements on one kind of site, as in a solid solution, would usually lower the conductivity, and greatly if their masses differ widely.", "The conductivity is a mean over directions, for the perfect lattice as it is at 0 K, whether or not that survives to this temperature.", "The force constants were fitted to the forces in 70 randomly displaced supercells, without the long-range forces of Born charges, which need a gap.", "The forces are those of the ferromagnetic state that was calculated, at 0 K. Heat that the spins carry is left out, and so is their scattering of phonons. That scattering would lower the lattice's part, above all where the spins are disordered.", "In r²SCAN the crystal has no gap, or one of under 0.1 eV. Heat that electrons carry, which is most of a good metal's, is left out, and so is their scattering of phonons. In our test, InAs, InSb and black phosphorus, whose calculated gaps are under 0.1 eV, came within 13% of their measured conductivities. Cu, TiC and θ-TaN came within 15% of the lattice's part in published calculations that have that scattering, but W was 4 times as high. Al was about 2 to 3.5 times as high as published even without it. TiN, HfN, TaC and NbC, which were checked for their high values, were 4 to 9 times as high as published lattice parts.", "The strongest bonds set the cubic forces' share, which says little of a loosely held atom.", "The carriers' medians are weighted by the heat that each mode carries, and that of the free path needn't be the product of the other two. These medians follow whichever modes still carry the heat, so more scattering can raise them.", "Branches are counted from the lowest at each wavevector.", "The phonons' mesh has 375 wavevectors, and a listed mode's share of the heat is that of all its equivalent wavevectors together. The modes nearest Γ also stand for the longer waves that the mesh misses, so their shares, and those of the lowest frequencies, depend on the mesh.", "Tunnelling between branches is in the conductivity, and is left out of the shares of the heat and of the medians.", "An element's sites are numbered in the order in which the structure lists them.", "The heat capacity and the diffusivity too are the vibrations' alone.", "The supercells' electrons are smeared by 0.2 eV, which weakens any anomaly that comes from the Fermi surface.", "Wavevectors q are in the reciprocal axes of the conventional cell.", "The values leave out spin–orbit coupling.", "The remaining notes are on the crystal's structure and ground state.", "Without a U, r²SCAN can turn an insulating oxide or halide with moments into a metal.", "The magnetic orders were compared without spin–orbit coupling, which is strong on Pt, and can change which is lowest.", "r²SCAN can give a metal moments that are too large, or that the real one lacks, and can choose the wrong order."], "caution": "Some of these results are doubtful; see the notes after them.", "structure": {"cell": {"a": 9.389, "c": 10.899}, "sites": [["Ca", "18f", 0.0419, 0.2692, 0.2023], ["Pt", "3a", 0, 0, 0], ["Pt", "3b", 0, 0, 0.5], ["O", "18f", 0.0268, 0.1872, 0.4028], ["O", "18f", 0.0273, 0.1806, 0.8945]], "relaxed_in": "r²SCAN", "starting_structure": "a calculated one from the Open Quantum Materials Database"}, "values": {"conductivity_W_per_m_K": 3.3, "conductivity_by_axis_W_per_m_K": {"a": 3.4, "b": 3.4, "c": 3.1}, "isotopically_pure_conductivity_W_per_m_K": 3.3, "conductivity_in_100_nm_grains_W_per_m_K": 2.5, "conductivity_by_axis_within_one_100_nm_grain_W_per_m_K": {"a": 2.6, "b": 2.6, "c": 2.3}, "frequency_below_which_heat_is_carried_in_100_nm_grains_cm-1": {"50%": 62, "90%": 182}, "percent_of_heat_by_the_lowest_three_branches_in_100_nm_grains": 74, "lattice_thermal_diffusivity_mm2_per_s": 1.2, "isochoric_heat_capacity_MJ_per_m3_K": 2.81, "heat_carriers": {"median_free_path_nm": 25, "median_speed_km_per_s": 2.8, "median_lifetime_ps": 7.5, "percent_of_heat_capacity_that_carries_half_the_heat": 0.54}, "frequency_below_which_heat_is_carried_cm-1": {"50%": 57, "90%": 144}, "percent_of_heat_by_frequency_cm-1": {"0 to 25": 8, "25 to 50": 37, "50 to 75": 24, "75 to 100": 15, "100 to 125": 4, "125 to 150": 3, "150 to 175": 2, "175 to 200": 2, "200 to 225": 1, "over 225": 5}, "percent_of_heat_by_branch": {"1": 24, "2": 30, "3": 26, "4": 3, "5": 3, "6": 1, "7 to 60": 12}, "modes_that_carry_the_most_heat": [{"branch": 3, "at": "q = (1/5, 0, 0)", "equivalent_wavevectors": 6, "frequency_cm-1": 50, "speed_km_per_s": 5.8, "lifetime_ps": 13, "percent_of_heat": 7.3}, {"branch": 2, "at": "q = (1/5, 0, 0)", "equivalent_wavevectors": 6, "frequency_cm-1": 27, "speed_km_per_s": 3.3, "lifetime_ps": 29, "percent_of_heat": 5.2}, {"branch": 3, "at": "q = (0, 1/5, 1/5)", "equivalent_wavevectors": 6, "frequency_cm-1": 59, "speed_km_per_s": 5.5, "lifetime_ps": 9.8, "percent_of_heat": 4.0}, {"branch": 1, "at": "q = (1/5, 0, 0)", "equivalent_wavevectors": 6, "frequency_cm-1": 22, "speed_km_per_s": 2.7, "lifetime_ps": 30, "percent_of_heat": 3.6}, {"branch": 3, "at": "q = (1/5, 0, 1/5)", "equivalent_wavevectors": 6, "frequency_cm-1": 59, "speed_km_per_s": 5.5, "lifetime_ps": 7.5, "percent_of_heat": 3.0}, {"branch": 2, "at": "q = (1/5, 0, 1/5)", "equivalent_wavevectors": 6, "frequency_cm-1": 31, "speed_km_per_s": 3.1, "lifetime_ps": 24, "percent_of_heat": 3.0}, {"branch": 3, "at": "q = (0, 0, 1/5)", "equivalent_wavevectors": 2, "frequency_cm-1": 33, "speed_km_per_s": 5.3, "lifetime_ps": 24, "percent_of_heat": 2.8}, {"branch": 2, "at": "q = (0, 1/5, 1/5)", "equivalent_wavevectors": 6, "frequency_cm-1": 32, "speed_km_per_s": 3.2, "lifetime_ps": 18, "percent_of_heat": 2.4}], "heat_capacity_weighted_anharmonic_linewidth_percent_of_frequency": 3.9, "cubic_forces_at_classical_thermal_displacements_percent_of_harmonic": 22, "four_phonon_percent_of_heat_carrying_phonons_scattering": 6, "tunnelling_percent_of_conductivity": 15}, "ground_state": {"method": "r²SCAN", "program": "dft", "energy_above_hull_meV_per_atom": 63, "magnetic_order": "ferromagnetic"}, "notes_on_the_results": {"notes": ["Its phonons live so long that scattering by electrons, which is left out, may well dominate. So the conductivity may be several times too high, and fall too fast with temperature.", "The conductivity would be 6% higher without four-phonon scattering, and unchanged in the relaxation-time approximation.", "Our own correction for the longest sound waves, which phono3py's mesh samples poorly, gives 14% of the conductivity.", "The grains' walls are taken to scatter every phonon. The conductivity in grains includes 0.50 W/(m K) of tunnelling, which was calculated again with the walls' scattering added to the modes' widths. The values by axis within one grain include tunnelling.", "Tunnelling isn't calculated again for the mean values without four-phonon scattering and with one isotope of each element, but is held at 0.50 W/(m K).", "By the fitted force constants, the lowest optical mode at Γ is 100 cm⁻¹, moving the atoms mostly along c, with 65% of its kinetic energy on Pt (36% on Pt1 and 29% on Pt2), 18% on O (11% on O2) and 17% on Ca; and the lowest mode of the waves that double the cell, at q = (1/2, 0, 1/2), is 65 cm⁻¹, with 50% of its kinetic energy on Pt (50% on Pt2), 29% on Ca and 21% on O (18% on O1). A mode can be low because its atoms are heavy, so these shares needn't show which atom is held most loosely.", "A separate calculation of its harmonic spectrum, by frozen waves, found no imaginary mode at its own wavevectors.", "The remaining notes are on the crystal's structure and ground state.", "Spin–orbit coupling takes the ground state's density of states at the Fermi level from 0.56 to 0.30 per eV per atom. So large a change may come from a sharp peak, and is then unreliable.", "By the formula's charges, its Pt has four 5d electrons, and in an octahedron spin–orbit coupling usually leaves such an ion with no moment (J = 0). So the real crystal may well have no moments on Pt, and no order of them. In our tests K₂OsBr₆ and Ba₂YIrO₆ kept their moments even with the coupling, though both are really non-magnetic (Warzanowski et al., doi:10.1103/PhysRevB.108.125120, 2023; and Hammerath et al., arXiv:1707.06027, 2017).", "Spin–orbit coupling takes the ground state's largest spin moment from 0.63 to 0.43 μB."]}, "run_times": {"this_property": ["Drawing of randomly displaced supercells: 2 s on 4 vCPUs (AMD EPYC).", "r²SCAN single point, 74 runs (spin-polarised): from 76 s (60 atoms, 3×3×3 k-mesh) to 9.5 min (100 atoms, 36 k-points) on 16 vCPUs (Intel Xeon), summing to 3.8 h.", "phono3py and FourPhonon, phonon Boltzmann transport with three-phonon scattering and randomly sampled four-phonon processes, after a fit of force constants to given forces (20 atoms, 375 three-phonon q-points): 4.4 min on 16 vCPUs (Intel Xeon).", "Together these used 63 vCPU-hours."]}}